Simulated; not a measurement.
{"formula": "RbPbPS4", "space_group": "P2_12_12_1", "property": "spin–orbit splittings at the band edges", "method": {"name": "r²SCAN with spin–orbit coupling", "program": "dft", "known_error": "In our tests on 11 semiconductors with no atom heavier than tellurium, r²SCAN's split-off energies were typically 5% under the measured ones (in Carrier and Wei, arXiv:cond-mat/0403409), while its gaps are usually too narrow, and its spin splittings have had only one test against measurement (Sakano et al., arXiv:1205.3005)."}, "notes": ["The bands, and so the gap, were made self-consistent with spin–orbit coupling, with no atom moved.", "Coordinates of k are in the reciprocal axes of the conventional cell.", "The remaining notes are on the crystal's structure and ground state.", "The gap in r²SCAN+rVV10 is typically 20 to 30% too narrow, by our tests.", "With spin–orbit coupling a gap in r²SCAN+rVV10 is usually too narrow, so it needn't be nearer the real one than the gap without."], "values": {"r²SCAN_gap_without_the_coupling_eV": 2.72, "r²SCAN_gap_with_the_coupling_eV": 2.41, "valence_top_at": "near k = (0.5, 0.21, 0)", "conduction_bottom_at": "zone-boundary point k = (0.5, 0, 0)", "valence_spin_splitting_meV": 10, "conduction_spin_splitting_meV": 0, "conduction_spin_splitting_coefficient_α_eV_Å": 0.15}, "structure": {"cell": {"a": 6.435, "b": 6.712, "c": 17.191}, "sites": [["Rb", "4a", 0.0114, 0.0045, 0.0423], ["Pb", "4a", 0.2117, 0.5262, 0.7302], ["P", "4a", 0.2191, 0.0114, 0.3476], ["S", "4a", 0.0438, 0.5062, 0.0866], ["S", "4a", 0.098, 0.7502, 0.8745], ["S", "4a", 0.1114, 0.2411, 0.8675], ["S", "4a", 0.1511, 0.0336, 0.2304]], "relaxed_in": "r²SCAN+rVV10", "starting_structure": "a measured one from the Crystallography Open Database"}, "ground_state": {"method": "r²SCAN+rVV10", "program": "dft", "energy_above_hull_meV_per_atom": 0, "magnetic_order": "none"}, "notes_on_the_results": {"notes": ["Without the coupling, neither edge is a threefold level that lies clear of the other bands, so no split-off energy is given.", "Spins at the valence edge: the next level's spin isn't opposed to the edge's. The edge and the nearest level with an opposed spin lie 9.6 meV apart. The edge lies 0.195 Å⁻¹ from the zone-boundary point k = (0.5, 0, 0), where time reversal makes them meet, and 47 meV higher than the band there. That is more than the splitting, so the edge has been moved by something else, and no linear coefficient describes it. Close to that point the band's branches part by 2αk, with α of 0.18 eV Å along [1 0 0] and next to nothing across it, which doesn't count as the edge's.", "Spins at the conduction edge: the band's two branches lie within 1 meV of each other. Near the zone-boundary point k = (0.5, 0, 0) they part by 2αk, with a linear coefficient α of 0.15 eV Å along [1 0 0] and next to nothing across it. The spins keep mostly to one axis, along [1 0 0]. Their component along it makes up 100% of their squared length, with each direction of k weighted by its splitting squared. Rashba's pattern makes up 0% of the spins' squared length, with the same weights."]}, "run_times": {"this_property": ["r²SCAN single point (28 atoms, 18 k-points): 22 s on 4 vCPUs (AMD EPYC).", "r²SCAN single point (28 atoms, 60 k-points): 22 s on 16 vCPUs (AMD EPYC).", "r²SCAN single point with band energies, 3 runs (28 atoms, 18 k-points): from 20 s (bands at 10 k-points) to 28 s (bands at 37 k-points) on 16 vCPUs (AMD EPYC), summing to 73 s.", "r²SCAN+SOC single point with band energies (28 atoms, 18 k-points, with a search for the band edges over many further k-points): 3.2 min on 16 vCPUs (AMD EPYC).", "Together these used 77 vCPU-minutes."]}}